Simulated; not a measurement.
{"formula": "YbCu3Fe4O12", "space_group": "Im-3", "property": "Bader charges", "method": {"name": "r²SCAN+U (U = 3 eV on Cu and 2.5 eV on Fe), with Bader's analysis of the density", "program": "our DFT code", "known_error": "In our tests on over 100 crystals, our DFT code's and VASP's mean charges of an element differed by 0.01 e in the median, and by about 0.3 e at most, in perchlorates, where our DFT code's match a calculation with all the electrons."}, "notes": ["A Bader charge is not an oxidation state: in a salt it's usually smaller, and in an alloy it also counts how the atoms share the space.", "Our own script averages the atoms' charges, and gives any maximum of the density on a bond between two like atoms of a non-metal or metalloid to those atoms.", "Electrons between the atoms, as in an electride, count as an atom's unless the density has a maximum there.", "The values leave out spin–orbit coupling.", "The remaining notes are on the crystal's structure and ground state.", "The measured crystal that matches it was made under high pressure, and may be only metastable at normal pressure.", "r²SCAN binds trivalent Yb too weakly, by about 0.6 eV for each Yb atom beyond its usual error, and divalent YbCl₂ by 0.4, in our tests against measurement. It also puts Yb's filled 4f levels too high, which narrows the gap of a compound of divalent Yb or closes it.", "r²SCAN+U can choose the wrong magnetic order, or give one to a crystal that really has none."], "caution": "The crystal's structure or ground state is in some doubt; see the notes after the results.", "values": {"mean_charges_e": {"Yb": 2.15, "Cu": 1.27, "Fe": 1.93, "O": -1.14}, "mean_basin_volumes_Å3": {"Yb": 12.1, "Cu": 9.1, "Fe": 7.2, "O": 10.9}}, "structure": {"cell": {"a": 7.359}, "sites": [["Yb", "2a", 0, 0, 0], ["Cu", "6b", 0, 0.5, 0.5], ["Fe", "8c", 0.25, 0.25, 0.25], ["O", "24g", 0, 0.1652, 0.3075]], "relaxed_in": "r²SCAN+U (U = 3 eV on Cu and 2.5 eV on Fe)", "starting_structure": "a measured one from the Crystallography Open Database"}, "ground_state": {"method": "r²SCAN+U", "program": "our DFT code", "energy_above_hull_meV_per_atom": 59, "magnetic_order": "ferrimagnetic", "kind_of_order_is_decided_in_this_method": false}, "notes_on_the_results": {"notes": ["The remaining notes are on the crystal's structure and ground state.", "The magnetic order is undecided, since the runs disagree on how the lowest states rank.", "In its magnetic order, a distortion shifts atoms by up to 0.01 Å, which is averaged out in the structure that is given.", "The electrons with a U may settle in several states, and the search for others didn't end, so a lower one may have been missed.", "The ground state's Fermi level lies about 0.1 eV below a gap of about 0.8 eV, with 2 holes between them for every 40 atoms.", "The crystal comes out as a metal with its U, which suits insulators: a U favours moments, and an order of charges or orbitals that would open a gap can be missed.", "A further run with spin–orbit coupling ended with markedly other moments than the ground state's, which may or may not be the coupling's doing."]}, "run_times": {"this_property": ["Our DFT code, r²SCAN+U single point with Bader charges (40 atoms, 250 k-points, spin-polarised): 17 min on 16 vCPUs (AMD EPYC)."]}}